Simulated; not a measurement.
{"material": "amorphous In₂O₃", "defect": "interstitial Cl", "method": "These results are calculated by density functional theory, in the hybrid HSE06 unless a key names another functional. The film is modelled by 6 periodic cells, with no surface, which were chosen from 8 for a low energy and a wide gap. First the learned potential PET-MAD-S 1.6 quenched them from the melt at about 60 K/ps, with springs to keep hot anions from pairing. r²SCAN then aged each by keeping whichever of over 100 local disturbances lowered it, and r²SCAN+rVV10 relaxed it to zero stress. Plain r²SCAN then relaxed its atoms once more. Each site is a random hollow of a cell. The film only relaxes about the defect, and isn't melted or annealed with it, so an impurity that was there during growth may be bonded otherwise. The search can move the defect by a bond or more, and to another place at each charge. Our plane-wave PAW DFT code relaxed each charge at fixed volume and spin, first in r²SCAN (500 eV) from distorted starts and from the neighbouring charges' structures, and then in HSE06 (450 eV) from the best of those, and at some sites also from the bond that two holes make in the cell with nothing added, at the k-point (¼, ¼, ¼), with Γ too for the band edges. Spin–orbit coupling and zero-point motion are left out. Charged cells have Kumagai and Oba's correction, and vertical levels that of Gake et al., both in our own code, with the film's dielectric constants from perturbation theory in r²SCAN, at Γ in one to three of its cells. A carrier that is trapped away from the defect gets a point charge of its own, even in a neutral cell. Where such a neutral has one pair and no spin, the defect's point charge is shifted by the dipole of the ions' moves. With a distant carrier the correction is rough, and can be off by more than the error stated below.", "known_error": "In our tests, mostly on vacancies, H and main-group guests in oxides and nitrides, a site's thermodynamic level in HSE06 moved by 0.05 eV in VASP at the same structures (root mean square), by 0.2 in a cell four times as large, and by 0.2 with 60% more starts, which moved a mean of six sites by 0.1. Most hardly moved, and a few by 1 eV or more. Those starts moved HSE06's vertical levels by 0.4 eV, and formation energies in both HSE06 and r²SCAN by 0.2, apart from two sites in Si₃N₄. Where we compared them, HSE06's gaps of such cells lay from about 1.5 eV under measured ones (SiO₂ and AlN) to about 1 over (Nb₂O₅), so whether a level near an edge is in a real film's gap isn't settled.", "check_against_measurements": "In HSE06, eleven vertical levels in amorphous oxides were 0.9 eV from measured absorption, photoemission and detrapping energies (root mean square), which misses our bar of 0.6, though an absorption also has the attraction that these leave out. The error in a change was 1.2 eV, against 2.1 for predicting none. HSE06's thermodynamic levels in two silicate glasses failed against redox potentials in melts: under 80% of pairs were in order, and changes were worse than predicting none. A melt compensates each charge and these cells don't, and the errors follow the defect's charge, by about 1 eV for each unit.", "definitions": "A level is the Fermi level at which two relaxed charges are equal in energy, whatever barrier lies between them. A vertical level keeps the atoms of its first charge, and has no attraction between electron and hole. Each method's edges are its own highest filled and lowest empty levels of the same cell with nothing added. They can be tail states, and they and the film's own traps can lie on the miscoordinated atoms that a fast quench leaves. U is the level at which a charge gains an electron less that at which it loses one. It is given only at sites where every carrier is on or beside the defect, so its mean needn't be the difference of the mean levels. A carrier counts as spread if under about half of it lies in a sphere of 15 atoms' volume. So small a cell can't hold a shallow, hydrogen-like state. A state with no unpaired electron is spin-restricted. Some vertical levels' final states were also tried with two unpaired electrons, of parallel or opposed spins, and the lowest that is on or beside the defect counts. Each method has its own state of each charge, which is the lowest that it found before any correction, except that one with a spread carrier has to be 0.7 eV lower to count, and one with a carrier trapped elsewhere 0.5 eV. Charges that weren't tried can be lower, as the film itself can trap further carriers. A bond is any contact within 0.45 Å of the covalent radii's sum that no third atom bridges at over 80°. But two cations, or two anions, that have two N or O neighbours in common count as bonded only if they share a filled orbital near the gap. Formation energies have the Fermi level at the method's own valence edge, and exchange atoms with Cl₂ molecules. They leave out what the glass itself gained, where undoing the defect shows a gain.", "charges_tried": ["+1", "0", "−1"], "sites": 5, "further_sites_left_out_as_their_cells_began_to_crystallise_in_the_search": ["site 3 of 6"], "levels": [{"charges": "+1/0", "above_valence_edge_in_hse06_ev": null, "below_conduction_edge_in_hse06_ev": null, "above_valence_edge_by_site_in_hse06_ev": [null, 2.36, 1.12, 2.21, 1.6], "above_valence_edge_in_r2scan_ev": null, "notes_on_hse06": ["At 1 of the 5 sites there is no value, as at charge +1 two holes may do better in the bond that they make in the cell with nothing added, which the search didn't settle.", "At 1 of the 5 sites it lies above the conduction edge, so charge 0 is at best metastable.", "At 1 of the 5 sites the spin changes on the atoms beside the Cl, and hardly on the Cl itself."]}, {"charges": "0/−1", "above_valence_edge_in_hse06_ev": {"mean": 1.07, "standard_deviation": 0.28, "sites": 5}, "below_conduction_edge_in_hse06_ev": {"mean": 1.03, "standard_deviation": 0.33, "sites": 5}, "above_valence_edge_by_site_in_hse06_ev": [0.71, 1.37, 0.85, 1.26, 1.17], "above_valence_edge_in_r2scan_ev": {"mean": 0.42, "standard_deviation": 0.28, "sites": 5}, "notes_on_hse06": ["At 2 of the 5 sites the spin changes on the atoms beside the Cl, and hardly on the Cl itself."]}, {"charges": "+1/−1", "above_valence_edge_in_hse06_ev": null, "below_conduction_edge_in_hse06_ev": null, "above_valence_edge_by_site_in_hse06_ev": [null, 1.86, 0.99, 1.73, 1.39], "above_valence_edge_in_r2scan_ev": null, "notes_on_hse06": ["At 1 of the 5 sites there is no value, as at charge +1 two holes may do better in the bond that they make in the cell with nothing added, which the search didn't settle."]}], "vertical_levels": [{"from_charge": "0", "to_charge": "+1", "above_valence_edge_in_hse06_ev": {"mean": -0.14, "sites": 1}, "below_conduction_edge_in_hse06_ev": {"mean": 2.23, "sites": 1}, "above_valence_edge_by_site_in_hse06_ev": [null, -0.14, null, null, null], "notes_on_hse06": ["At 4 of the 5 sites there is no value, as a carrier lay away from the defect, the orbital nearest the gap wasn't the defect's, the changed state wasn't found on it, a calculation failed, or a relaxed state is in doubt. Any mean leaves such sites out.", "At 1 of the 5 sites it lies within the valence band."]}, {"from_charge": "0", "to_charge": "−1", "above_valence_edge_in_hse06_ev": {"mean": 2.57, "standard_deviation": 0.24, "sites": 3}, "below_conduction_edge_in_hse06_ev": {"mean": -0.39, "standard_deviation": 0.18, "sites": 3}, "above_valence_edge_by_site_in_hse06_ev": [2.63, null, 2.3, 2.76, null], "notes_on_hse06": ["At 3 of the 5 sites it lies within the conduction band.", "At 2 of the 5 sites there is no value, as a carrier lay away from the defect, the orbital nearest the gap wasn't the defect's, the changed state wasn't found on it, or a calculation failed. Any mean leaves such sites out."]}, {"from_charge": "−1", "to_charge": "0", "above_valence_edge_in_hse06_ev": {"mean": 0.08, "sites": 1}, "below_conduction_edge_in_hse06_ev": {"mean": 2.13, "sites": 1}, "above_valence_edge_by_site_in_hse06_ev": [null, null, null, 0.08, null], "notes_on_hse06": ["At 4 of the 5 sites there is no value, as a carrier lay away from the defect, the orbital nearest the gap wasn't the defect's, the changed state wasn't found on it, or a calculation failed. Any mean leaves such sites out."]}], "u_by_charge_in_hse06_ev": {"0": null}, "states_in_hse06": [{"charge": "+1", "sites_by_where_its_carriers_lie": null, "sites_where_it_is_the_lowest_of_the_charges_tried_somewhere_in_the_gap": 4, "sites_where_the_lowest_charge_is_unknown_as_one_has_no_energy": 1, "sites_by_unpaired_electrons": null, "sites_with_a_new_bond_between_anions": null, "bonds_of_the_added_Cl": null, "formation_energy_in_hse06_ev": null, "formation_energy_in_r2scan_ev": null}, {"charge": "0", "sites_by_where_its_carriers_lie": {"on or beside the defect": 5}, "sites_where_it_is_the_lowest_of_the_charges_tried_somewhere_in_the_gap": 0, "sites_where_the_lowest_charge_is_unknown_as_one_has_no_energy": 1, "sites_by_unpaired_electrons": {"1": 5}, "sites_by_element_with_most_spin": {"O": 5}, "spin_on_the_added_Cl_where_the_state_has_unpaired_electrons": {"mean": 0.19, "standard_deviation": 0.06, "sites": 5}, "bonds_of_the_added_Cl": {"In": {"mean_number": 2.6, "mean_length_angstrom": 2.65}}, "formation_energy_in_hse06_ev": {"mean": 1.86, "standard_deviation": 0.72, "sites": 5}, "formation_energy_in_r2scan_ev": {"mean": 1.49, "standard_deviation": 0.68, "sites": 5}}, {"charge": "−1", "sites_where_it_is_the_lowest_of_the_charges_tried_somewhere_in_the_gap": 4, "sites_where_the_lowest_charge_is_unknown_as_one_has_no_energy": 1, "sites_by_unpaired_electrons": {"0": 5}, "bonds_of_the_added_Cl": {"In": {"mean_number": 3.0, "mean_length_angstrom": 2.64}}, "formation_energy_in_hse06_ev": {"mean": 2.93, "standard_deviation": 0.89, "sites": 5}, "formation_energy_in_r2scan_ev": {"mean": 1.91, "standard_deviation": 0.81, "sites": 5}}], "film": {"cells": 6, "atoms_in_a_cell": {"In": 42, "O": 63}, "atoms_of_all_its_cells_by_number_of_bonds_in_r2scan": {"In": {"4": 3, "5": 90, "6": 153, "7": 6}, "O": {"3": 90, "4": 288}}, "density_in_r2scan_rvv10_g_per_cm3": 7.04, "static_dielectric_constant_in_r2scan": 15.31, "electronic_dielectric_constant_in_r2scan": 4.63, "gap_in_hse06_ev": 2.12, "gap_in_r2scan_ev": 1.12, "cells_found_to_trap_one_hole_stably_with_nothing_added_in_hse06": "6 of 6", "level_of_that_hole_above_valence_edge_in_hse06_ev": {"mean": 0.68, "standard_deviation": 0.09, "sites": 6}, "cells_found_to_trap_one_electron_stably_with_nothing_added_in_hse06": "0 of 6"}, "run_times": ["a batch of r²SCAN relaxations in our DFT code, 118 runs (105 to 106 atoms): 16 to 1,195 s each on 16 vCPUs (AMD EPYC, Intel Xeon).", "a batch of r²SCAN single points in our DFT code, 6 runs (105 atoms): 11 to 14 s each on 16 vCPUs (AMD EPYC).", "a batch of HSE06 relaxations in our DFT code, 44 runs (2 to 106 atoms): 10 to 1,484 s each on 16 vCPUs (AMD EPYC).", "a batch of HSE06 single points in our DFT code, 10 runs (105 to 106 atoms): 35 to 685 s each on 16 vCPUs (AMD EPYC).", "a further HSE06 single point in our DFT code, 2 runs (106 atoms): 1,187 to 1,191 s each on 8 vCPUs (Intel Xeon).", "a further HSE06 relaxation in our DFT code (106 atoms): 616 s on 16 vCPUs (Intel Xeon)."]}